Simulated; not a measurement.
{"formula": "CaRh6Ge4", "space_group": "P-6m2", "property": "Bader charges", "method": {"name": "r²SCAN, with Bader's analysis of the density", "program": "our DFT code", "known_error": "In our tests on over 100 crystals, our DFT code's and VASP's mean charges of an element differed by 0.01 e in the median, and by about 0.3 e at most, in perchlorates, where our DFT code's match a calculation with all the electrons."}, "notes": ["Sites are numbered by element in the order of the structure's list, and are given only where an element's atoms differ by 0.05 e or more.", "A Bader charge is not an oxidation state: in a salt it's usually smaller, and in an alloy it also counts how the atoms share the space.", "Our own script averages the atoms' charges, and gives any maximum of the density on a bond between two like atoms of a non-metal or metalloid to those atoms.", "Electrons between the atoms, as in an electride, count as an atom's unless the density has a maximum there."], "values": {"mean_charges_e": {"Ca": 1.42, "Rh": -0.43, "Ge": 0.3}, "charges_of_unlike_sites_e": {"Rh1": -0.38, "Rh2": -0.49, "Ge1": 0.49, "Ge2": 0.23}, "mean_basin_volumes_Å3": {"Ca": 12.8, "Rh": 17.0, "Ge": 13.7}}, "structure": {"cell": {"a": 7.165, "c": 3.814}, "sites": [["Ca", "1a", 0, 0, 0], ["Rh", "3j", 0.5337, 0.4663, 0], ["Rh", "3k", 0.2001, 0.7999, 0.5], ["Ge", "1c", "1/3", "2/3", 0], ["Ge", "3k", 0.803, 0.197, 0.5]], "relaxed_in": "r²SCAN", "starting_structure": "a calculated one from the Open Quantum Materials Database"}, "ground_state": {"method": "r²SCAN", "program": "our DFT code", "energy_above_hull_meV_per_atom": 0, "magnetic_order": "none"}, "run_times": {"this_property": ["Our DFT code, r²SCAN single point with Bader charges (11 atoms, 637 k-points): 54 s on 4 vCPUs (Intel Xeon)."]}}